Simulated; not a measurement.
{"formula": "MgAgGa", "space_group": "I4mm", "property": "relaxed structure and formation energy", "method": {"name": "r²SCAN", "program": "dft", "known_error": "On alloys and other crystals with few anions or none in our tests, it missed measured formation enthalpies by 0.05 eV per atom and volumes by 1.5% on average. Its competing phases and elements may have used any of our builds. Put on one zero, their energies agreed within 0.13 meV per atom in nine of ten, but about one magnetic run in fifty ended in another state."}, "notes": ["A learned potential took the relaxation's first steps, and DFT finished it. No distortion of lower symmetry was looked for, except any that an order of spins or orbitals brings, so the crystal may be unstable against one.", "The hull is built from a list of measured and predicted phases of these elements, in the same method. Most of those were relaxed by a learned potential and then loosely by DFT, which in a few left the potential's cell as it was.", "In our tests the cohesive energies of 22 transition metals missed by 0.4 eV per atom on average, and a compound carries its elements' errors in proportion.", "The states at the Fermi level are averaged over about 0.1 eV.", "The formation energy is relative to hcp Mg, fcc Ag and α-Ga."], "values": {"formation_energy_eV_per_atom": -0.097, "energy_above_hull_meV_per_atom": 59, "cohesive_energy_eV_per_atom": 2.57, "band_gap_eV": 0.0, "states_at_fermi_level_per_eV_per_atom": 0.27, "unenhanced_sommerfeld_coefficient_mJ_per_K2_per_mol_of_atoms": 0.64, "density_g_per_cm3": 6.3, "volume_Å3_per_atom": 17.74, "magnetic_order": "none", "dimensions_of_bonding": 3, "is_polar": true, "nearest_neighbours_Å": {"Mg–Ga": 2.82, "Mg–Ag": 2.85}, "neighbours": {"Mg": "5 Ga (1 at 2.82 and 4 at 2.89 Å) and 5 Ag (1 at 2.85 and 4 at 2.88 Å)", "Ag": "5 Mg (1 at 2.85 and 4 at 2.88 Å) and 5 Ga (4 at 2.85 and 1 at 2.90 Å)", "Ga": "5 Mg (1 at 2.82 and 4 at 2.89 Å) and 5 Ag (4 at 2.85 and 1 at 2.90 Å)"}, "shortest_distances_of_other_pairs_Å": {"Mg–Mg": 3.52, "Ag–Ag": 3.52, "Ga–Ga": 3.52}, "lowest_mixture_of_other_formulas": [{"formula": "Mg2Ga5", "space_group": "I4/mmm", "share_of_atoms": 0.467, "formation_energy_eV_per_atom": -0.137, "structure_is_from": "the Materials Project"}, {"formula": "MgAg", "space_group": "Pm-3m", "share_of_atoms": 0.267, "formation_energy_eV_per_atom": -0.211, "structure_is_from": "the Materials Project"}, {"formula": "MgAg3", "space_group": "Cmcm", "share_of_atoms": 0.267, "formation_energy_eV_per_atom": -0.13, "structure_is_by_analogy": true}], "energy_above_that_mixture_meV_per_atom": 58}, "structure": {"cell": {"a": 3.524, "c": 8.569}, "sites": [["Mg", "2a", 0, 0, 0], ["Ag", "2a", 0, 0, 0.3325], ["Ga", "2a", 0, 0, 0.6708]], "relaxed_in": "r²SCAN", "before_relaxation": {"source": "a calculated one from the Alexandria database", "space_group": "I4mm", "cell": {"a": 3.56, "c": 8.681}, "sites": [["Mg", "2a", 0, 0, 0], ["Ag", "2a", 0, 0, 0.3314], ["Ga", "2a", 0, 0, 0.6709]]}}, "notes_on_the_results": {"notes": ["The crystal lies 59 meV per atom above another structure of this formula, one built by analogy with a form of MgAuGa, in space group P-62m. That structure has a formation energy of −0.156 eV per atom and 17.7 Å³ per atom, and is listed with 9 atoms in its primitive cell. On its own mesh of k-points, that structure's gap is zero in r²SCAN.", "No lower state came from starting with parallel spins."]}, "run_times": {"relaxation_and_ground_state": ["The learned potential PET-MAD, first guess at the structure, which DFT may not use (3 atoms): 18 s on 4 vCPUs (AMD EPYC).", "r²SCAN single point, 4 runs (3 atoms): from 4 s (200 k-points, spin-polarised) to 12 s (576 k-points, spin-polarised, light settings) on 4 vCPUs (Intel Xeon), summing to 29 s.", "r²SCAN relaxation (3 atoms, 864 k-points, 6 steps): 14 s on 4 vCPUs (Intel Xeon).", "r²SCAN relaxation (3 atoms, 4,000 k-points, 5 steps): 16 s on 16 vCPUs (Intel Xeon).", "r²SCAN single point with band energies (3 atoms, 864 k-points, bands at 348 k-points): 19 s on 4 vCPUs (Intel Xeon).", "Together these used 9.6 vCPU-minutes."]}}